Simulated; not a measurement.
{"formula": "CaMoO4", "space_group": "I4_1/amd", "property": "electric field gradients and quadrupole couplings", "method": {"name": "r²SCAN", "program": "dft", "known_error": "In our tests on 74 crystals, 83 quadrupole couplings of various elements lay typically 10% from the measured ones, and within 25% four times in five, though small ones can be far off."}, "notes": ["The gradients are for atoms at rest. Vzz is the tensor's principal value of largest size. A coupling is the size of eQVzz/h, for the isotope's tabulated quadrupole moment Q (Stone, IAEA, INDC(NDS)-0833, 2021).", "The remaining notes are on the crystal's structure and ground state.", "In a wide-gap oxide of Ti, V, Nb, Ta, Mo or W, the gap in r²SCAN is typically 0 to 15% below the measured edge of absorption, by our tests."], "caution": "The crystal's structure or ground state is in some doubt; see the notes after the results.", "values": {"sites": {"Ca": {"Vzz_1e21_V_per_m2": 2.8, "asymmetry": 0.0, "isotope": "43Ca", "quadrupole_coupling_size_MHz": 2.76, "highest_NQR_line_MHz": 0.592}, "Mo": {"Vzz_1e21_V_per_m2": -5.4, "asymmetry": 0.0, "isotope": "95Mo", "quadrupole_coupling_size_MHz": 2.87, "highest_NQR_line_MHz": 0.862}, "O": {"Vzz_1e21_V_per_m2": 1.84, "asymmetry": 0.49, "Vzz_axis": "towards a neighbouring Mo", "isotope": "17O", "quadrupole_coupling_size_MHz": 1.14, "highest_NQR_line_MHz": 0.328}}}, "measured": ["Measured on CaMoO4 (I41/a): quadrupole coupling 2.94 MHz (for Mo, for ⁹⁵Mo)."], "structure": {"origin_choice": 2, "cell": {"a": 7.358, "c": 6.599}, "sites": [["Ca", "4a", 0, 0.75, 0.125], ["Mo", "4b", 0, 0.25, 0.375], ["O", "16h", 0, 0.0615, 0.2095]], "relaxed_in": "r²SCAN", "starting_structure": "a guess, made by putting other elements into another crystal's structure, and relaxing or resizing it with learned potentials"}, "ground_state": {"method": "r²SCAN", "program": "dft", "energy_above_hull_meV_per_atom": 43, "magnetic_order": "none"}, "notes_on_the_results": {"notes": ["By Löwdin's projections, O's p orbital along the axis of Vzz holds 1.55 electrons, and the two across it 1.64 each on average. These counts move charge from anions to cations, so they compare only between sites with like neighbours, and to about 0.03 electron. In our tests an imbalance of under 0.2 electron followed the gradient poorly.", "The remaining notes are on the crystal's structure and ground state.", "The crystal lies 43 meV per atom above another structure of this formula, a measured one (COD 1570754) in space group I4_1/a."]}, "run_times": {"this_property": ["r²SCAN single point with electric field gradients (12 atoms, 6×6×6 k-mesh): 6 s on 4 vCPUs (AMD EPYC).", "r²SCAN single point (12 atoms, 6×6×6 k-mesh): 8 s on 4 vCPUs (AMD EPYC).", "Together these used 56 vCPU-seconds."]}}